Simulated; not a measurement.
{"formula": "PmAlH6", "space_group": "R-3m", "property": "effective masses", "method": {"name": "r²SCAN without spin–orbit coupling or phonons, as the bare bands' conductivity masses, averaged over each edge's carriers at 300 K", "program": "Our DFT code and BoltzTraP2 26.3.1", "known_error": "We have no test with 4f electrons in the core, and in our tests against HSE06 with spin–orbit coupling, r²SCAN's mean masses were 8% off for the electrons of 12 semiconductors and 13% off for the holes of nine, which were mostly too light."}, "notes": ["A carrier's mass is the harmonic mean over directions.", "The distance to the next band is the least at one k-point, among the states within 0.1 eV of the edge.", "Real 4f levels, which are left out, can lie within the gap, and then take the place of a band edge.", "Coordinates of k are in the reciprocal axes of the conventional cell.", "The remaining notes are on the crystal's structure and ground state.", "Pm is calculated as trivalent, with its 4f electrons held in the core, so their moment and levels are left out. Its PAW file is pslibrary's, regenerated with an added f projector that was set by agreement with VASP.", "The gap in r²SCAN is usually too narrow, but the 4f levels that are left out, above all Pr's and Tb's, can really lie inside a wide gap, and make the real one narrower still."], "values": {"electron_mass_mₑ": 0.31, "electron_masses_by_direction_mₑ": {"in the ab plane": 0.24, "along c": 0.96}, "electron_density_of_states_mass_mₑ": 0.38, "effective_density_of_conduction_states_at_300_K_per_cm3": 5.9e+18, "conduction_bottom_at": "Γ", "distance_to_the_next_conduction_band_eV": 1.34, "hole_mass_mₑ": 0.88, "hole_masses_by_direction_mₑ": {"in the ab plane": 0.85, "along c": 0.96}, "hole_density_of_states_mass_mₑ": 2.8, "effective_density_of_valence_states_at_300_K_per_cm3": 1.2e+20, "valence_top_at": "zone-boundary point k = (0.5, 0, 0.5)", "distance_to_the_next_valence_band_eV": 0.03}, "structure": {"cell": {"a": 6.385, "c": 6.141}, "sites": [["Pm", "3a", 0, 0, 0], ["Al", "3b", 0, 0, 0.5], ["H", "18h", 0.1197, 0.8803, 0.6774]], "relaxed_in": "r²SCAN", "starting_structure": "a calculated one, made by putting other elements into a structure from the Materials Project or the Crystallography Open Database and relaxing it with the learned potential PET-OMat"}, "ground_state": {"method": "r²SCAN", "program": "our DFT code", "energy_above_hull_meV_per_atom": 0, "magnetic_order_without_4f_moments": "none"}, "run_times": {"this_property": ["Our DFT code, r²SCAN single point with band energies, 5 runs (8 atoms, 128 k-points): from 4 s (bands at 94 k-points) to 10 s (bands at 320 k-points) on 4 vCPUs (Intel Xeon), summing to 32 s.", "BoltzTraP2, band interpolation and Boltzmann transport (8 atoms, 3 bands, 608 irreducible k-points): 8 s on 4 vCPUs (Intel Xeon).", "Together these used 2.7 vCPU-minutes."]}}